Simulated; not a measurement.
{"formula": "NaVO2(IO3)2·H2O", "space_group": "P2_1", "property": "orbital make-up of the electronic states", "method": {"name": "r²SCAN+rVV10, with Löwdin's projections of the states", "program": "our DFT code", "known_error": "In our tests on 61 crystals, our DFT code and VASP agreed within 0.05 eV on a centre and 1 point on a share nine times in ten, but another choice of orbitals often changes a share by 10 to 60% of itself, and typically moves a centre by 0.1 eV, or by 0.3 for an early metal's d and 0.7 for a metal's p."}, "notes": ["Our DFT code projects the states on free atoms' orbitals, made orthogonal by Löwdin's method, and our own script averages over energy, so counts and shares are approximate.", "A shell's centre is the mean energy of the middle 80% of its filled states, over all its element's atoms, and its marks are the means around their 10% and 90% points. Its count includes its share of the bonds, so a formally empty shell has one too.", "What a shell has below the lowest energy that is counted, as in the 2s bands of N, O and F, is left out, so its count can be short.", "Energies are from the valence-band top, and states are counted down to −12 eV. A shell may have gaps between its marks, so its centre is a mean and needn't be a level. Weight in a distant band can pull a mark far out, and the centre too.", "The shares of the highest filled and the lowest empty state are means over any states that are degenerate with them. Those within 0.3 eV can differ, since a flatter band nearby can outweigh that state.", "The rest of the states lies in shells that aren't named, such as most elements' outer s, or in no orbital, as between the atoms. Most metals' empty p shells aren't projected on, so their neighbours' counts and shares take in part of that weight.", "These states are calculated without spin–orbit coupling, which would split I 5p.", "The remaining notes are on the crystal's structure and ground state.", "In a chromate or an alkali metal's vanadate, the gap in r²SCAN+rVV10 can be too wide, as four were by 15 to 23% in our tests."], "structure": {"cell": {"a": 8.95, "b": 5.05, "c": 9.108, "beta": 111.42}, "sites": [["Na", "2a", 0.0377, 0, 0.3204], ["V", "2a", 0.2731, 0.5226, 0.618], ["H", "2a", 0.1178, 0.7078, 0.0834], ["H", "2a", 0.0308, 0.5224, 0.1634], ["I", "2a", 0.324, 0.9335, 0.9385], ["I", "2a", 0.3729, 0.3537, 0.3113], ["O", "2a", 0.1176, 0.6554, 0.1868], ["O", "2a", 0.1187, 0.7072, 0.5336], ["O", "2a", 0.1227, 0.7998, 0.8806], ["O", "2a", 0.2174, 0.2992, 0.7181], ["O", "2a", 0.2487, 0.1507, 0.1522], ["O", "2a", 0.2558, 0.287, 0.4388], ["O", "2a", 0.3909, 0.7629, 0.7877], ["O", "2a", 0.4242, 0.6938, 0.0888], ["O", "2a", 0.479, 0.5921, 0.5813]], "relaxed_in": "r²SCAN+rVV10", "starting_structure": "a measured one from the Crystallography Open Database"}, "values": {"filled_shells": {"V 3d": {"electrons_per_atom": 3.0, "centre_eV": -2.84, "lower_mark_eV": -4.8, "upper_mark_eV": -1.4}, "H 1s": {"electrons_per_atom": 0.4, "centre_eV": -6.54, "lower_mark_eV": -7.1, "upper_mark_eV": -3.6}, "I 5p": {"electrons_per_atom": 2.2, "centre_eV": -5.11, "lower_mark_eV": -7.4, "upper_mark_eV": -1.9}, "O 2p": {"electrons_per_atom": 4.9, "centre_eV": -2.36, "lower_mark_eV": -5.8, "upper_mark_eV": -0.6}}, "shares_within_0.3_eV_of_the_valence_band_top_percent": {"O 2p": 85, "I 5p": 5, "V 3d": 1, "the rest": 9}, "shares_within_0.3_eV_of_the_conduction_band_bottom_percent": {"V 3d": 63, "O 2p": 24, "I 5p": 9, "the rest": 4}, "shares_of_the_highest_filled_state_percent": {"O 2p": 83, "I 5p": 5, "V 3d": 2, "the rest": 10}, "shares_of_the_lowest_empty_state_percent": {"V 3d": 63, "O 2p": 22, "I 5p": 9, "the rest": 5}}, "ground_state": {"method": "r²SCAN+rVV10", "program": "our DFT code", "energy_above_hull_meV_per_atom": 0, "magnetic_order": "none"}, "notes_on_the_results": {"notes": ["The remaining notes are on the crystal's structure and ground state.", "Its volume ends 6% smaller than in the measured structure from which it began. The calculation leaves out thermal and zero-point expansion."]}, "run_times": {"this_property": ["Our DFT code, r²SCAN+rVV10 single point with density of states (30 atoms, 45 k-points, 539-point k-mesh for the density of states): 96 s on 16 vCPUs (AMD EPYC)."]}}